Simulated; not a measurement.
{"formula": "VRuAg2", "space_group": "P4/nmm", "property": "Mössbauer parameters", "of": {"nucleus": "99Ru"}, "method": {"name": "r²SCAN", "program": "dft", "known_error": "In our tests its isomer shifts missed 11 measured ones by 0.06 mm/s on average, of a range of 1.9."}, "notes": ["The parameters are for atoms at rest. Velocities are for the γ ray of 89.4 keV. The coupling is eQVzz, for the excited level's tabulated quadrupole moment Q of +231 mb (Stone, IAEA, INDC(NDS)-0833, 2021).", "The isomer shift is against Ru metal, from the density at the nucleus by a straight line that is fitted to the measured shifts of 11 sites. Four of those are complex ions, which we calculated in salts of our own choice. We haven't compared this nucleus's calculated couplings with measured ones."], "values": {"sites": {"Ru": {"isomer_shift_mm_per_s": -0.08, "quadrupole_coupling_mm_per_s": 0.32, "Vzz_1e21_V_per_m2": 4.18, "asymmetry": 0, "Vzz_axis": "along c"}}}, "structure": {"origin_choice": 2, "cell": {"a": 2.939, "c": 14.305}, "sites": [["V", "2c", 0.25, 0.25, 0.0546], ["Ru", "2c", 0.25, 0.25, 0.8532], ["Ag", "2c", 0.25, 0.25, 0.2901], ["Ag", "2c", 0.25, 0.25, 0.5704]], "relaxed_in": "r²SCAN", "starting_structure": "a calculated one from the Alexandria database"}, "ground_state": {"method": "r²SCAN", "program": "dft", "energy_above_hull_meV_per_atom": 97, "magnetic_order": "none"}, "notes_on_the_results": {"notes": ["By Löwdin's projections, Ru's d orbitals hold 7.41 electrons, and dxy + dx²−y² − (dxz + dyz)/2 − dz² is +0.06, with z along the axis of Vzz. These counts move charge from anions to cations, so they compare only between sites with like neighbours, and to about 0.03 electron. A positive imbalance makes Vzz more positive, but uneven p orbitals, which aren't counted, often outweigh it."]}, "run_times": {"this_property": ["r²SCAN single point with electric field gradients (8 atoms, 3,136 k-points): 27 s on 16 vCPUs (Intel Xeon).", "r²SCAN single point with electric field gradients (8 atoms, 1,452 k-points): 42 s on 4 vCPUs (Intel Xeon).", "r²SCAN single point (8 atoms, 864 k-points): 48 s on 4 vCPUs (Intel Xeon).", "Together these used 13 vCPU-minutes."]}}